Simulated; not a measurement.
{"series": "A metal's adatom takes a ligand from the terrace and desorbs (the metal and its face: Ti on Ti(0001); the element that it takes: I; the atoms of that element that it already has: 1; its other ligands, which are O atoms: 0)", "what_changes": "the atoms of that element on the cell's terrace", "about": "These values are gathered from the members' own records, and the series may have further members that aren't given here. A pair of members is compared in the methods that have both. The methods disagree on it if two put it in opposite orders, each by more than any stated margin, and it's otherwise too close to tell if one is within that margin. Signs are counted likewise. A percentage is null where the mean size is within the margin. Agreement between methods doesn't show that they're right.", "quantities": [{"quantity": "the barrier to the ligand's uptake, from the lowest earlier minimum, in eV", "methods_and_checks": ["Plane-wave PAW DFT on slabs in the DFT code, with no zero-point terms. A learned potential proposed the structures, r²SCAN+rVV10 converged them, and any other method is a single point on those. This sort of step hasn't been checked against measurements. In a related check of 14 measured bonds of H, O, Cl and I atoms to metals, r²SCAN+rVV10 overbound by a mean 12% (28% in the four with a halogen), where RPBE erred by 5%. The methods' agreement is therefore also counted without them. Each member's path starts from just one arrangement. So a difference of several tenths of an eV, or as much as a barrier itself, may only reflect the side from which the ligand comes, or a missed path."], "agreement": {"margin": 0.03, "rev-vdW-DF2 against r²SCAN+rVV10": {"on_each_pair's_order": {"agree": 1, "disagree": 0}, "mean_difference": -0.07, "mean_absolute_difference_as_percent_of_the_mean_size": 93.3}, "RPBE against r²SCAN+rVV10": {"on_each_pair's_order": {"agree": 1, "disagree": 0}, "mean_difference": -0.04, "mean_absolute_difference_as_percent_of_the_mean_size": 53.3}}}, {"quantity": "the reaction energy of the ligand's uptake, to the lowest adsorbed product found, in eV"}, {"quantity": "the desorption energy of the lowest adsorbed product found, in eV"}, {"quantity": "the reaction energy, to the product in the gas, in eV", "methods_and_checks": ["Plane-wave PAW DFT on slabs in the DFT code, with no zero-point terms. A learned potential proposed the structures, r²SCAN+rVV10 converged them, and any other method is a single point on those. This sort of step hasn't been checked against measurements. In a related check of 14 measured bonds of H, O, Cl and I atoms to metals, r²SCAN+rVV10 overbound by a mean 12% (28% in the four with a halogen), where RPBE erred by 5%. The methods' agreement is therefore also counted without them."], "agreement": {"margin": 0.03, "all methods but RPBE": {"on_each_pair's_order": {"agree": 0, "disagree": 1}}, "all methods": {"on_each_pair's_order": {"agree": 0, "disagree": 1}}, "rev-vdW-DF2 against r²SCAN+rVV10": {"on_each_pair's_order": {"agree": 0, "disagree": 1}, "mean_difference": 0.4, "mean_absolute_difference_as_percent_of_the_mean_size": 7.9}, "RPBE against r²SCAN+rVV10": {"on_each_pair's_order": {"agree": 1, "disagree": 0}, "mean_difference": -1.2, "mean_absolute_difference_as_percent_of_the_mean_size": 23.8}}}]}